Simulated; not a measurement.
{"property": "hyperfine couplings of a paramagnetic defect, as ESR and ENDOR would see them", "host": "4H-SiC", "formula": "SiC", "defect": "B on a site of C next to Ga on a site of Si", "symbol": "B_C–Ga_Si", "charge": -1, "spin_S": "1/2", "lies_on": "the hexagonal site of Si and the quasi-cubic site of C", "method": "Every coupling is calculated by DFT, and not measured, in the plane-wave PAW program VASP 6.6.1 (a patched build), with the tensors as in Szász, Hornos, Marsman and Gali (Phys. Rev. B 88, 075202). Each is under its method's name: the screened hybrid HSE06; DD-PBE0, an unscreened hybrid with a share of 1/ε∞ = 0.151 of exact exchange (with ε∞ from r²SCAN in our DFT code); the meta-GGA r²SCAN; or the GGA PBEsol. With less exact exchange a trapped carrier tends to spread further. The cell has 160 sites, on r²SCAN's lattice from our DFT code, with the Γ point alone, a cutoff of 405 eV and the PAW files B, C, Ga_d_GW and Si_GW. The starting structure and the spin came from an earlier search over sites, shapes and spins, in r²SCAN and HSE06 in our DFT code. HSE06 relaxed it at that spin, aiming at forces under 0.05 eV/Å. Each method was then made self-consistent at that one structure and spin, from HSE06's orbitals. To show the one k-point's error, which is probably smaller in the hybrids, PBEsol was also run on a 2×2×2 Monkhorst–Pack mesh. The contact term includes VASP's perturbative term for the core's polarisation at B and C, which VASP finds with a GGA's potential in every method. It leaves out the frozen core's polarisation at Ga and Si. The calculation is scalar-relativistic, with no spin–orbit coupling, and so has no g shift and no orbital term. It has no vibrations either. Nuclear spins, moments and abundances are from EasySpin's table, after Stone (IAEA INDC(NDS)-0658 and 0650).", "lab_check": "For nuclei other than transition-metal guests' own, the method passed its check against 73 measured couplings of 45 centres: HSE06's median error in a coupling's size was 7%, with 65 within 30%. DD-PBE0's was 7%, r²SCAN's 10% and PBEsol's 19%. HSE06's median error in 16 measured quadrupole couplings' sizes was 8%, and 58 of 71 centres had the point group of their source's model. Signs weren't checked, and many of the measured values were read from abstracts or from others' tables. Another 8 measured centres have no finished calculation.", "known_error": "In tests in HSE06 on a few centres, the largest coupling of the atom with the most spin changed by up to 7% in a cell twice as large (5 centres, in SiC, AlN, Si₃N₄ and HfO₂), by up to 3% with a higher cutoff and finer grids (9 centres), and by under 1% when relaxed further (10). In the first two of those tests, weaker couplings changed by up to 11% and 6%. All of those were at the Γ point. For five more centres in smaller cells of InGaZnO₄, In₂O₃ and ZnO, three of them at a mean-value point, the higher cutoff and finer grids changed none by over 4%. In narrower gaps the spin reaches further, and the errors are larger: for Se⁺ in Si, in PBEsol, 512 sites on a mesh changed the nearest Si's coupling by about 20%, and a weaker one by over a factor of two. Each PAW file was tested on a few small radicals or free ions, against all-electron X2C in PySCF in the same functional, with the coupling's operator by our own code. Each isotope below has VASP's error in a for the worst test with s-like spin, and for the worst with pure p or d spin, whose a comes from polarisation alone, where there was such a test. Those errors are percentages of the all-electron HSE06 value, and a positive one lies on the side away from zero. With p or d spin, much of r²SCAN's and PBEsol's difference from HSE06 in a is this error in the core's treatment, so b and the atoms' spins compare the functionals more fairly. The field gradients weren't tested in that way. Quadrupole couplings of B, Zn, Ga, Ge and In may be somewhat off. Searching 61 defects again, with three times the random moves, found a lower state at 7 of their 183 stable charges (4%).", "definitions": "Couplings are for H = S·A·I, with the state's whole spin S, and include the sign of the isotope's magnetic moment. The isotropic part a is the contact term. The axial part b is half of the dipolar principal value of largest size, so an axial tensor has a + 2b along its axis and a − b across it. At g = 2, 28.0 MHz splits a line by 1 mT. Vzz is the electric field gradient's principal value of largest size, and η is |Vxx − Vyy|/|Vzz|. In the methods other than HSE06, b and Vzz are from the principal values whose axes lie nearest to HSE06's. An atom's spin is the net spin, in electrons, of all the space that is nearer to it than to any other atom, so a vacancy's is shared among its neighbours. The parts by angular momentum are those within its PAW sphere, which misses much of a diffuse orbital and can take in some of a neighbour's. Places are in Å from the defect's middle. They and the axes are in the Cartesian frame of the primitive cell below. A small v is a vacancy.", "structure_in_HSE06": {"in_words": "One B lies on a 4-fold site of C, with 3 Si at 1.91 Å and 1 Ga at 2.12 Å. One Ga lies on a 4-fold site of Si, with 3 C at 1.98 Å and 1 B at 2.12 Å. Those two atoms are 2.12 Å apart.", "atoms_as_element_x_y_z_spin": ["B -0.01 -1.00 -0.36 0.42", "Ga 0.01 1.00 0.36 0.15", "Si -1.60 -1.76 0.35 0.02", "Si 0.00 -0.85 -2.26 0.01", "Si 1.60 -1.75 0.36 0.02", "C 1.64 1.85 -0.35 0.05", "C 0.00 0.91 2.34 0.04", "C -1.64 1.84 -0.36 0.05"]}, "spin_on_all_atoms_by_element": {"HSE06": {"B": 0.42, "C": 0.34, "Ga": 0.15, "Si": 0.09}, "DD-PBE0": {"B": 0.41, "C": 0.35, "Ga": 0.14, "Si": 0.1}, "r²SCAN": {"B": 0.41, "C": 0.36, "Ga": 0.14, "Si": 0.08}, "PBEsol": {"B": 0.36, "C": 0.39, "Ga": 0.13, "Si": 0.12}, "PBEsol on the mesh": {"B": 0.37, "C": 0.37, "Ga": 0.14, "Si": 0.12}}, "isotopes": {"⁶⁹Ga": {"I": "3/2", "γ/2π_MHz/T": 10.248, "Q_barn": 0.171, "natural_abundance_percent": 60.108, "tests_on_radicals": {"with s-like spin": {"all_electron_a_in_HSE06_MHz": 1783, "VASP's_error_percent": {"HSE06": -1, "r²SCAN": -3, "PBEsol": 0}}, "with pure p spin": {"all_electron_a_in_HSE06_MHz": -310, "VASP's_error_percent": {"HSE06": 22, "r²SCAN": 31, "PBEsol": 5}}, "VASP's_error_in_b_in_HSE06_percent": -2}}, "¹¹B": {"I": "3/2", "γ/2π_MHz/T": 13.663, "Q_barn": 0.04059, "natural_abundance_percent": 80.1, "tests_on_radicals": {"with s-like spin": {"all_electron_a_in_HSE06_MHz": 375, "VASP's_error_percent": {"HSE06": 1, "r²SCAN": 2, "PBEsol": 4}}, "with pure p spin": {"all_electron_a_in_HSE06_MHz": -22.0, "VASP's_error_percent": {"HSE06": 99, "r²SCAN": -81, "PBEsol": 5}}, "VASP's_error_in_b_in_HSE06_percent": 2}}, "¹³C": {"I": "1/2", "γ/2π_MHz/T": 10.708, "natural_abundance_percent": 1.07, "tests_on_radicals": {"with s-like spin": {"all_electron_a_in_HSE06_MHz": 288, "VASP's_error_percent": {"HSE06": 1, "r²SCAN": 9, "PBEsol": 5}}, "with pure p spin": {"all_electron_a_in_HSE06_MHz": 83.2, "VASP's_error_percent": {"HSE06": 5, "r²SCAN": 40, "PBEsol": 19}}, "VASP's_error_in_b_in_HSE06_percent": 3}}, "²⁹Si": {"I": "1/2", "γ/2π_MHz/T": -8.465, "natural_abundance_percent": 4.6832, "tests_on_radicals": {"with s-like spin": {"all_electron_a_in_HSE06_MHz": -416, "VASP's_error_percent": {"HSE06": 1, "r²SCAN": -5, "PBEsol": 2}}, "with pure p spin": {"all_electron_a_in_HSE06_MHz": -145, "VASP's_error_percent": {"HSE06": 3, "r²SCAN": -15, "PBEsol": 8}}, "VASP's_error_in_b_in_HSE06_percent": -1}}}, "about_the_shells": "No symmetry was imposed on the runs. The approximate point group has those of the crystal's operations that keep the nearby atoms within 0.07 Å (0.2 Å in a flexible network, if its bonds match), and the main spins and their couplings within 15%, in HSE06 or on a mesh if one was run. Spins and tensors are averaged over it, since the supercell and its k-point often have less symmetry than the defect. Where they split like nuclei by more than that, the group found is too low. A shell is the nuclei of one element that lie about as far from the defect's middle and whose principal values match within about 5% of the largest, by symmetry or by chance. Its values are their mean, and its place, neighbours and axis are those of one of them. Only the defect's own atoms, those with the most spin and the most strongly coupled are given, and none that lies nearly as close to the defect's image in the next cell. The values are for one frozen structure, whose spin can be gathered on fewer atoms than ESR finds. A real centre that hops or tunnels between like distortions shows their average, and one on another of the host's sites may differ.", "approximate_point_group": "Cs", "shells": [{"nucleus": "⁶⁹Ga", "count": 1, "role": "the defect's own", "place_Å": "0.01 1.00 0.36", "from_the_nearest_atom_with_the_most_spin_Å": 2.12, "neighbours": "3 C at 1.98 Å and 1 B at 2.12 Å", "spin_on_each_atom": {"HSE06": 0.15, "DD-PBE0": 0.144, "r²SCAN": 0.142, "PBEsol": 0.131, "PBEsol on the mesh": 0.136}, "spin_in_its_sphere_in_HSE06": {"s": 0.008, "p": 0.122, "d": 0.016}, "isotropic_a_MHz": {"HSE06": 84.9, "DD-PBE0": 69.9, "r²SCAN": 49.0, "PBEsol": 81.7, "PBEsol on the mesh": 99.4}, "axial_b_MHz": {"HSE06": 77.7, "DD-PBE0": 75.3, "r²SCAN": 76.9, "PBEsol": 68.4, "PBEsol on the mesh": 70.4}, "principal_values_in_HSE06_MHz": [240, 7.41, 6.91], "axis_of_b_in_HSE06": "0.00 0.95 0.31", "quadrupole_coupling_eQVzz/h_MHz": {"HSE06": 37.3, "DD-PBE0": 35.7, "r²SCAN": 35.4, "PBEsol": 31.1, "PBEsol on the mesh": 33.1}, "η_in_HSE06": 0.04}, {"nucleus": "¹¹B", "count": 1, "role": "the defect's own and the one with the most spin in HSE06", "place_Å": "-0.01 -1.00 -0.36", "neighbours": "3 Si at 1.91 Å and 1 Ga at 2.12 Å", "spin_on_each_atom": {"HSE06": 0.425, "DD-PBE0": 0.407, "r²SCAN": 0.413, "PBEsol": 0.36, "PBEsol on the mesh": 0.368}, "spin_in_its_sphere_in_HSE06": {"s": 0.013, "p": 0.227}, "isotropic_a_MHz": {"HSE06": 17.2, "DD-PBE0": 16.6, "r²SCAN": 40.3, "PBEsol": 16.8, "PBEsol on the mesh": 17.7}, "core's_part_of_a_in_HSE06_MHz": -36.8, "axial_b_MHz": {"HSE06": 27.8, "DD-PBE0": 26.8, "r²SCAN": 28.0, "PBEsol": 23.2, "PBEsol on the mesh": 23.7}, "principal_values_in_HSE06_MHz": [72.7, -10.8, -10.3], "axis_of_b_in_HSE06": "0.00 0.96 0.26", "quadrupole_coupling_eQVzz/h_MHz": {"HSE06": 2.52, "DD-PBE0": 2.44, "r²SCAN": 2.43, "PBEsol": 2.23, "PBEsol on the mesh": 2.34}, "η_in_HSE06": 0.02}, {"nucleus": "¹³C", "count": 2, "place_Å": "-1.56 -3.55 -0.31", "from_the_nearest_atom_with_the_most_spin_Å": 2.99, "neighbours": "4 Si at 1.87 to 1.90 Å", "spin_on_each_atom": {"HSE06": 0.05, "DD-PBE0": 0.051, "r²SCAN": 0.053, "PBEsol": 0.054, "PBEsol on the mesh": 0.049}, "spin_in_its_sphere_in_HSE06": {"s": 0.004, "p": 0.029}, "isotropic_a_MHz": {"HSE06": 15.7, "DD-PBE0": 14.3, "r²SCAN": 19.5, "PBEsol": 11.8, "PBEsol on the mesh": 15.2}, "core's_part_of_a_in_HSE06_MHz": -5.88, "axial_b_MHz": {"HSE06": 5.45, "DD-PBE0": 5.6, "r²SCAN": 5.82, "PBEsol": 5.82, "PBEsol on the mesh": 4.98}, "principal_values_in_HSE06_MHz": [26.6, 10.4, 10.1], "axis_of_b_in_HSE06": "0.28 0.95 0.14"}, {"nucleus": "²⁹Si", "count": 1, "place_Å": "0.00 -0.85 -2.26", "from_the_nearest_atom_with_the_most_spin_Å": 1.91, "neighbours": "3 C at 1.89 to 1.90 Å and 1 B at 1.91 Å", "spin_on_each_atom": {"HSE06": 0.012, "DD-PBE0": 0.012, "r²SCAN": 0.009, "PBEsol": 0.014, "PBEsol on the mesh": 0.015}, "spin_in_its_sphere_in_HSE06": {"s": -0.002, "p": -0.004, "d": 0.008}, "isotropic_a_MHz": {"HSE06": 20.9, "DD-PBE0": 19.3, "r²SCAN": 20.0, "PBEsol": 15.3, "PBEsol on the mesh": 14.3}, "axial_b_MHz": {"HSE06": 0.92, "DD-PBE0": 0.72, "r²SCAN": 0.78, "PBEsol": 0.28, "PBEsol on the mesh": 0.38}, "principal_values_in_HSE06_MHz": [22.8, 20.8, 19.2]}, {"nucleus": "¹³C", "count": 2, "place_Å": "-1.64 1.84 -0.36", "from_the_nearest_atom_with_the_most_spin_Å": 3.28, "neighbours": "3 Si at 1.85 to 1.86 Å and 1 Ga at 1.98 Å", "spin_on_each_atom": {"HSE06": 0.053, "DD-PBE0": 0.054, "r²SCAN": 0.055, "PBEsol": 0.056, "PBEsol on the mesh": 0.05}, "spin_in_its_sphere_in_HSE06": {"s": 0.003, "p": 0.029}, "isotropic_a_MHz": {"HSE06": 10.3, "DD-PBE0": 9.01, "r²SCAN": 13.6, "PBEsol": 6.85, "PBEsol on the mesh": 8.74}, "core's_part_of_a_in_HSE06_MHz": -6.15, "axial_b_MHz": {"HSE06": 5.81, "DD-PBE0": 5.93, "r²SCAN": 6.15, "PBEsol": 5.95, "PBEsol on the mesh": 5.17}, "principal_values_in_HSE06_MHz": [21.9, 4.56, 4.43], "axis_of_b_in_HSE06": "-0.50 0.87 -0.02"}, {"nucleus": "²⁹Si", "count": 2, "place_Å": "-1.60 -1.76 0.35", "from_the_nearest_atom_with_the_most_spin_Å": 1.91, "neighbours": "3 C at 1.89 to 1.90 Å and 1 B at 1.91 Å", "spin_on_each_atom": {"HSE06": 0.018, "DD-PBE0": 0.019, "r²SCAN": 0.015, "PBEsol": 0.021, "PBEsol on the mesh": 0.02}, "spin_in_its_sphere_in_HSE06": {"s": -0.002, "d": 0.009}, "isotropic_a_MHz": {"HSE06": 17.8, "DD-PBE0": 16.2, "r²SCAN": 16.1, "PBEsol": 11.8, "PBEsol on the mesh": 10.6}, "axial_b_MHz": {"HSE06": -2.3, "DD-PBE0": -2.22, "r²SCAN": -2.11, "PBEsol": -2.09, "PBEsol on the mesh": -1.77}, "principal_values_in_HSE06_MHz": [21.0, 19.2, 13.2], "axis_of_b_in_HSE06": "0.88 0.23 -0.43"}, {"nucleus": "¹³C", "count": 1, "place_Å": "0.00 -2.65 -2.86", "from_the_nearest_atom_with_the_most_spin_Å": 2.99, "neighbours": "4 Si at 1.88 to 1.90 Å", "spin_on_each_atom": {"HSE06": 0.034, "DD-PBE0": 0.035, "r²SCAN": 0.036, "PBEsol": 0.036, "PBEsol on the mesh": 0.041}, "spin_in_its_sphere_in_HSE06": {"s": 0.002, "p": 0.019}, "isotropic_a_MHz": {"HSE06": 13.4, "DD-PBE0": 12.3, "r²SCAN": 15.4, "PBEsol": 10.0, "PBEsol on the mesh": 11.7}, "core's_part_of_a_in_HSE06_MHz": -3.67, "axial_b_MHz": {"HSE06": 3.59, "DD-PBE0": 3.64, "r²SCAN": 3.79, "PBEsol": 3.71, "PBEsol on the mesh": 4.17}, "principal_values_in_HSE06_MHz": [20.6, 9.95, 9.68], "axis_of_b_in_HSE06": "0.00 0.84 0.54"}, {"nucleus": "¹³C", "count": 1, "place_Å": "0.00 0.91 2.34", "from_the_nearest_atom_with_the_most_spin_Å": 3.31, "neighbours": "3 Si at 1.85 Å and 1 Ga at 1.98 Å", "spin_on_each_atom": {"HSE06": 0.035, "DD-PBE0": 0.035, "r²SCAN": 0.036, "PBEsol": 0.036, "PBEsol on the mesh": 0.042}, "spin_in_its_sphere_in_HSE06": {"s": 0.002, "p": 0.019}, "isotropic_a_MHz": {"HSE06": 7.3, "DD-PBE0": 6.25, "r²SCAN": 9.29, "PBEsol": 4.39, "PBEsol on the mesh": 6.22}, "core's_part_of_a_in_HSE06_MHz": -3.86, "axial_b_MHz": {"HSE06": 3.93, "DD-PBE0": 3.94, "r²SCAN": 4.15, "PBEsol": 3.79, "PBEsol on the mesh": 4.36}, "principal_values_in_HSE06_MHz": [15.2, 3.56, 3.17], "axis_of_b_in_HSE06": "0.00 0.65 0.76"}], "agreement_between_methods": {"about": "Each is against HSE06. The overlap is 1 − Σ|s − s′|/Σ(|s| + |s′|) over all atoms, and is 1 where their spins are the same. The counts and the mean are over the shells above that have a principal value of 5 MHz or more in HSE06, and the mean is of the changes' sizes, in the principal value whose axis lies nearest to that of HSE06's largest.", "DD-PBE0": {"overlap_of_the_atoms'_spins": 0.98, "shells_with_the_same_sign_of_a": "8 of 8", "same_strongest_shell": true, "mean_change_in_the_largest_principal_value_percent": 6}, "r²SCAN": {"overlap_of_the_atoms'_spins": 0.97, "shells_with_the_same_sign_of_a": "8 of 8", "same_strongest_shell": true, "mean_change_in_the_largest_principal_value_percent": 16}, "PBEsol": {"overlap_of_the_atoms'_spins": 0.92, "shells_with_the_same_sign_of_a": "8 of 8", "same_strongest_shell": true, "mean_change_in_the_largest_principal_value_percent": 19}}, "host_crystal": {"space_group": "P6_3mc", "primitive_cell_Å": ["3.0779 0.0000 0.0000", "-1.5390 2.6655 0.0000", "0.0000 0.0000 10.0772"], "supercell_matrix": [[0, 4, 0], [2, -1, -1], [-5, -2, 0]], "nearest_image_Å": 12.3}, "run_times": ["a rough start in PBEsol or PBEsol+U, an HSE06 relaxation, and the couplings in HSE06 and then in the three other methods, and in PBEsol on a mesh, in VASP (160 atoms): 3,463 s on 16 vCPUs (AMD EPYC)."]}